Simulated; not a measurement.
{"formula": "Ni3ZnB", "space_group": "P6_3/mmc", "property": "plasma frequency and Fermi velocity", "method": {"name": "r²SCAN", "program": "The DFT code and BoltzTraP2 26.3.1", "known_error": "In our tests on 28 metals, its plasma frequencies missed the measured ones by 13% in the median and were mostly too high, most of all in the magnets Fe and FeSn, at 1.7 and 2.6 times the measured."}, "notes": ["BoltzTraP2 interpolated the bands from 432 irreducible k-points. The sums over the Fermi surface are at 300 K, without spin–orbit coupling. The plasma frequency is Drude's, unscreened. All electrons are taken to have one mean free path λ, which isn't calculated. Correlations that make electrons heavier are left out."], "structure": {"cell": {"a": 5.277, "c": 4.273}, "sites": [["Ni", "6h", 0.8222, 0.6444, 0.25], ["Zn", "2c", "1/3", "2/3", 0.25], ["B", "2a", 0, 0, 0]], "relaxed_in": "r²SCAN", "starting_structure": "a calculated one from the Alexandria database"}, "values": {"plasma_frequency_eV": 4.4, "rms_fermi_velocity_1e5_m_per_s": 3.72, "resistivity_times_mean_free_path_1e-16_ohm_m2": 10.1, "lowest_plasma_frequency_eV": 3.75, "highest_plasma_frequency_eV": 5.48, "resistivity_times_mean_free_path_along_best_axis_1e-16_ohm_m2": 7.07, "resistivity_times_mean_free_path_along_worst_axis_1e-16_ohm_m2": 12.8}, "ground_state": {"method": "r²SCAN", "program": "dft", "energy_above_hull_meV_per_atom": 121, "magnetic_order": "none"}, "notes_on_the_results": {"notes": ["The plasma frequency is 3.75 eV in the ab plane and 5.48 along c, with a root mean square of 4.40. On their own k-mesh, these sums have 0.55 states per eV and atom at the Fermi level.", "The resistivity times λ is 12.8 × 10⁻¹⁶ Ω m² in the ab plane and 7.07 along c, with a harmonic mean of 10.1."]}, "run_times": {"this_property": ["r²SCAN single point with band energies, 2 runs (10 atoms, 576 k-points): 18 s (bands at 72 k-points) and 26 s (bands at 168 k-points) on 4 vCPUs (Intel Xeon).", "r²SCAN single point with band energies, 3 runs (10 atoms, 576 k-points): from 17 s to 28 s (both of those: bands at 320 k-points) on 16 vCPUs (Intel Xeon), summing to 62 s.", "BoltzTraP2, band interpolation and Boltzmann transport, 3 runs (10 atoms, 5 bands): from 5 s (72 irreducible k-points) to 6 s (432 irreducible k-points) on 4 vCPUs (Intel Xeon), summing to 17 s.", "Together these used 21 vCPU-minutes."]}}